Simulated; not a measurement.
{"formula": "MnNiGa2", "space_group": "P4/mmm", "property": "magnetocrystalline anisotropy and orbital moments", "method": {"name": "r²SCAN with spin–orbit coupling, in the projected form, by second variation, summed by tetrahedra", "program": "dft", "known_error": "On 20 ferromagnetic metals in our tests, given their measured structures and orders, it had the measured easy direction for 16 and the anisotropy constant within a factor of two for 10, but another order can reverse its sign. r²SCAN has no unique form for spins that can tilt. On 60 random magnets with small cells, in the DFT code but with smearing, older PAW data and coarser k-meshes, the spin–orbit part in its multicollinear form, which we trust less, differed from the projected form's by a median of 21%, and had the other sign for 6. In the projected form, second variation came within 10% of self-consistent runs for 56 of the 58 of those that had both."}, "notes": ["In the calculated order, spins are opposed in all of the Mn–Mn pairs at 3.40 Å and in none at 3.90 Å. The real crystal's pattern can be another.", "The anisotropy is for 0 K, and includes the dipolar energy. We haven't tested the orbital moments against measurements.", "The remaining notes are on the crystal's structure and ground state.", "r²SCAN can give a metal moments that are too large, or that the real one lacks, and can choose the wrong order."], "caution": "The crystal's structure or ground state is in some doubt; see the notes after the results.", "structure": {"cell": {"a": 3.898, "c": 3.4}, "sites": [["Mn", "1a", 0, 0, 0], ["Ni", "1c", 0.5, 0.5, 0], ["Ga", "2e", 0, 0.5, 0.5]], "relaxed_in": "r²SCAN", "starting_structure": "a calculated one from the Alexandria database"}, "values": {"anisotropy_constant_MJ_per_m3": 0.43, "anisotropy_energy_meV_per_magnetic_atom": 0.14, "easy_axis": "c", "direction_is_clear_of_the_k_point_error": true, "orbital_moments_μB": {"spins along c": {"Mn": 0.009, "Ni": 0.035}, "spins along a": {"Mn": 0.019, "Ni": 0.034}}}, "ground_state": {"method": "r²SCAN", "program": "dft", "energy_above_hull_meV_per_atom": 96, "magnetic_order": "antiferromagnetic", "kind_of_order_is_decided_in_this_method": false}, "notes_on_the_results": {"notes": ["Spin–orbit coupling is added to the collinear state by second variation. In r²SCAN the spin moments within atomic spheres are Mn ±3.19, Ni ±0.39 μB. The magnetic atoms are taken to be those of Mn.", "The easy axis is c. Spins at right angles to it, along a, cost 0.138 meV per magnetic atom more, so K = 0.43 MJ/m³, to within about 0.02 from the k-points and how they are summed.", "In meV per magnetic atom, the energy along a less that along c is made of +0.212 from spin–orbit coupling in second variation with smearing, +0.016 from removing the smearing and −0.089 from the dipolar fields between the atoms (without a sample's shape). Half the change in each element's spin–orbit energy is Mn +0.006, Ni +0.161, Ga +0.039. That splits what two elements cause together equally between them, and would add up to the first part if second order were exact.", "Orbital moments are means over a site's atoms, projected on orthogonalised (Löwdin) atomic orbitals, in second variation, and positive where parallel to the atom's spin.", "The dipolar part is summed over the spin density of the run without spin–orbit coupling. It leaves out each atom's field on itself, taking an atom to be all the points that lie nearest to it. With touching spheres as the atoms, it would be −0.088 meV per magnetic atom, in place of −0.089.", "In its projected form, r²SCAN sees the spin density only along the direction that is being tested, so a tilt of the spins away from that direction has no exchange field.", "The finest k-mesh has 3,456 points. The directions' energies are summed on it by tetrahedra, which have no smearing but converge more slowly with the k-mesh. The density, the spin and orbital moments and the elements' shares have a Gaussian smearing of 0.1 eV. The PAW data and the cutoff, of 528 eV, are the defaults of the DFT code.", "The remaining notes are on the crystal's structure and ground state.", "Another structure of this formula, one built by analogy with a form of MnNiAl₂, in space group P4/mmm too but with its atoms arranged differently, lies 33 meV per atom below the crystal.", "The magnetic order is undecided, since the lowest states are too close to rank with confidence."]}, "run_times": {"this_property": ["r²SCAN single point (8 atoms, 432 k-points, spin-polarised): 23 s on 4 vCPUs (Intel Xeon).", "NumPy and SciPy, dipolar sum over the spin density: 4 s on 4 vCPUs (Intel Xeon).", "r²SCAN single point with force-theorem magnetic anisotropy, continued from the converged state (8 atoms, 432 k-points, 3,456-point k-mesh for the non-self-consistent bands, spin-polarised): 4.8 min on 4 vCPUs (Intel Xeon).", "Together these used 21 vCPU-minutes."]}}